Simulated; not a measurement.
{"formula": "Rb2Yb2SbP", "space_group": "P4mm", "property": "refractive index and optical absorption", "method": {"name": "r²SCAN+rVV10 by independent particles, moved to HSE06's gap, without excitons, local fields, phonons or spin–orbit coupling", "program": "dft", "known_error": "We have no test on compounds of ytterbium, and in our tests on 54 other crystals with direct gaps over 1.2 eV, it missed the refractive index measured below the gap by 3% on average."}, "notes": ["The onsets share the error of HSE06's gap. In our tests on two compounds of divalent ytterbium, HSE06's gap without spin–orbit coupling was 0.3 and 0.85 eV narrower than the measured one.", "HSE06 puts ytterbium's filled 4f levels too high, so a gap that starts from them is too narrow, and far too narrow with the coupling.", "The remaining notes are on the crystal's structure and ground state.", "r²SCAN binds trivalent Yb too weakly, by about 0.6 eV for each Yb atom beyond its usual error, and divalent YbCl₂ by 0.4, in our tests against measurement.", "r²SCAN puts ytterbium's filled 4f states too high, so the real gap may be much wider than r²SCAN's.", "With spin–orbit coupling a gap in r²SCAN+rVV10 is usually too narrow, so it needn't be nearer the real one than the gap without."], "caution": "Some of these results are doubtful; see the notes after them.", "structure": {"cell": {"a": 5.086, "c": 8.225}, "sites": [["Rb", "1a", 0, 0, 0], ["Rb", "1b", 0.5, 0.5, 0.2578], ["Yb", "2c", 0.5, 0, 0.6508], ["Sb", "1a", 0, 0, 0.4344], ["P", "1b", 0.5, 0.5, 0.809]], "relaxed_in": "r²SCAN+rVV10", "starting_structure": "a calculated one from the Open Quantum Materials Database"}, "values": {"refractive_index_at_long_wavelengths": 2.55, "electronic_permittivity": 6.5, "refractive_index_at_589_nm": 3.06, "refractive_index_at_589_nm_by_polarisation": {"across c": 3.15, "along c": 2.86}, "birefringence_at_long_wavelengths": 0.094, "birefringence_at_589_nm": 0.291, "abbe_number": null, "onset_of_direct_absorption_at_1_per_μm_eV": 1.72, "onset_above_band_gap_eV": 0.14, "onset_of_direct_absorption_at_10_per_μm_eV": 1.91, "direct_absorption_at_589_nm_per_μm": 16, "efficiency_of_an_ideal_solar_cell_0.5_μm_thick_by_direct_absorption_percent": 25.9}, "ground_state": {"method": "r²SCAN+rVV10", "program": "dft", "energy_above_hull_meV_per_atom": 103, "magnetic_order": "none"}, "notes_on_the_results": {"notes": ["The shift to HSE06's gap, of 1.48 eV, is probably set by d or f levels. It would then be false for the other transitions, and this spectrum far from the real one.", "Every transition is moved up by 1.48 eV, which makes the least direct gap 1.69 eV, as in HSE06. The band gap in HSE06 is 1.58 eV, and without phonons nothing is absorbed between the two.", "The transition across r²SCAN+rVV10's least direct gap, at M, is weak: its Kane energy 2|p|²/m is 0.05 eV, as a mean over polarisations (0.07 across c and 0.00 along c). That is summed over the 8 transitions within about 0.03 eV of the lowest. The first transition at that point whose mean Kane energy is 1 eV or more lies 2.25 eV higher.", "The polarisations' onsets lie close together: their spread, from where one reaches 1 per μm to where all do, is 0.07 eV.", "Up to 9 eV, the mean ε₂, smoothed by 0.1 eV, has peaks of 6.6 at 2.4 eV, 9.8 at 5.1 eV and 9.6 at 6.0 eV.", "Light of 589 nm lies above the direct gap, so the index there is the real part of a complex one, which we haven't tested and which can change fast with the wavelength. The mean index doesn't rise from 656 nm to 486, where it is 3.22 and 2.21, so it has no Abbe number.", "Sunlight (AM1.5G) offers 26.3 mA/cm² above the band gap of 1.58 eV, of which a film 500 nm thick on a mirror, with no reflection at its front, absorbs 22.1 by direct transitions. With only the radiative loss of a perfect absorber with that gap, a film's efficiency would be 25.9%. That is as uncertain as the absorption near the edge.", "The shift exceeds the gap that it corrects, so the strength of the absorption near the edge is uncertain. If p, d or f levels of Sb form a band edge, spin–orbit coupling mixes them, which can brighten a weak or forbidden transition, though not one that parity forbids. r²SCAN+rVV10 misplaces the f levels of Yb, so the transitions from or to them are unreliable.", "Spin–orbit coupling, which is left out, narrows the least direct gap by 0.51 eV, and may move the onsets by as much. A solar cell's efficiency could be far from this one.", "The remaining notes are on the crystal's structure and ground state.", "Spin–orbit coupling takes the ground state's density of states at the Fermi level from 0.00 to 10.20 per eV per atom."]}, "run_times": {"this_property": ["HSE06 single point with band energies (6 atoms, 64 k-points, bands at 2 k-points): 81 s on 16 vCPUs (Intel Xeon).", "r²SCAN+rVV10 single point with independent-particle optics (6 atoms, 150 k-points, 75-point k-mesh for the optics, 90 bands, k·p interpolation between the k-points): 37 s on 4 vCPUs (Intel Xeon).", "r²SCAN+rVV10 single point with independent-particle optics (6 atoms, 150 k-points, 1 k-point for the optics, 19 empty bands): 59 s on 4 vCPUs (Intel Xeon).", "Together these used 28 vCPU-minutes."]}}